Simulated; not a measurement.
{"formula": "Sr2MgAu4Al3", "space_group": "P-4m2", "property": "electron–phonon coupling and superconductivity", "method": {"name": "Harmonic phonons and their coupling to the electrons by linear response in PBEsol, with spin–orbit coupling, and then the isotropic Eliashberg equations, with an assumed μ* of 0.13, the conventional value (arXiv:cond-mat/9604124), which we take at the phonons' root mean square energy", "program": "dft", "known_error": "In our tests on 11 heavy superconductors it gave 0.4 to 3.4 times the measured transition temperatures, and typically 0.8 times."}, "notes": ["The mesh of phonons stands for a supercell 13 Å wide. The electrons' smearing of 0.4 eV, with which the phonons were calculated, can hide a weak charge-density wave. For the sums over the Fermi surface, the phonons and their coupling were interpolated onto a much denser mesh.", "Our own script gets the gap at 0 K, which is Δ and not 2Δ, from the isotropic transition by Mitrović's fit, the coherence length from that gap, and the penetration depth from λ and the plasma energy, as means over directions for a crystal without defects.", "It's in PBEsol since we don't run r²SCAN's linear response with spin–orbit coupling."], "caution": "Some of these results are doubtful; see the notes after them.", "values": {"electron_phonon_coupling_lambda": 0.6, "lambda_by_the_element_that_moves": {"Sr": 0.07, "Mg": 0.03, "Au": 0.39, "Al": 0.11}, "three_lowest_branches_share_of_lambda_percent": 39, "most_strongly_coupled_share_of_the_zone_that_gives_half_of_lambda_percent": 44, "superconducting_temperature_K": 1.1, "superconducting_temperature_at_other_mu_star_K": {"0.10": 1.7, "0.16": 0.73}, "superconducting_temperature_anisotropic_K": 1.2, "superconducting_temperature_by_mcmillans_formula_K": 1.4, "superconducting_temperature_by_allen_and_dynes_formula_K": 1.5, "superconducting_gap_meV": 0.17, "gap_spread_percent": 56, "london_penetration_depth_nm": 58, "coherence_length_nm": 390, "sommerfeld_coefficient_with_phonon_enhancement_mJ_per_K2_per_mol_of_formula_units": 21, "states_of_both_spins_at_fermi_level_per_eV_per_atom": 0.54, "plasma_energy_eV": 4.3, "root_mean_square_fermi_speed_1e6_m_per_s": 0.53, "coupling_weighted_logarithmic_mean_phonon_energy_meV": 7.5, "coupling_weighted_root_mean_square_phonon_energy_meV": 14, "lambda_times_mean_square_phonon_energy_meV2": 120, "phonon_energy_below_which_half_of_lambda_lies_meV": 6.5, "highest_phonon_energy_meV": 36}, "structure": {"cell": {"a": 4.567, "c": 10.482}, "sites": [["Sr", "2g", 0, 0.5, 0.2577], ["Mg", "1a", 0, 0, 0], ["Au", "1c", 0.5, 0.5, 0.5], ["Au", "1d", 0, 0, 0.5], ["Au", "2g", 0, 0.5, 0.8645], ["Al", "1b", 0.5, 0.5, 0], ["Al", "2g", 0, 0.5, 0.6205]], "relaxed_in": "r²SCAN", "starting_structure": "a calculated one from the Alexandria database"}, "ground_state": {"method": "r²SCAN", "program": "dft", "energy_above_hull_meV_per_atom": 12, "magnetic_order": "none"}, "notes_on_the_results": {"notes": ["The values aren't for the structure given, but for the one to which it relaxes again in PBEsol without spin–orbit coupling, where its volume is 1.9% smaller.", "The anisotropic transition temperature is from equations that let the gap vary over the Fermi surface, and follow the density of states away from the Fermi level. At a quarter of that temperature, the middle 90% of the states at the Fermi level have gaps of 0.13 to 0.23 meV, a spread of 56% of their mean.", "With an eighth of the points on the mesh for the Fermi surface, λ comes out within 1%, and the transition within 0.1 K. The full mesh's density of states is within 3% of the converged one. The phonons' own mesh wasn't refined. At q = (0, 0, 0.5), q = (0.5, 0, 0.5) and q = (0.5, 0.5, 0.5) in the reciprocal axes of the cell that is given, where a distortion would double the primitive cell, the phonons are merely interpolated, so an instability there could be missed."]}, "run_times": {"this_property": ["PBEsol single point, 2 runs (10 atoms): 9 s (75 k-points) and 28 s (432 k-points) on 4 vCPUs (Intel Xeon).", "PBEsol relaxation (10 atoms, 192 k-points, 5 steps): 24 s on 4 vCPUs (Intel Xeon).", "PBEsol+SOC DFPT electron–phonon coupling with its ground state, Boltzmann resistivity and Eliashberg equations (10 atoms, 216 k-points, 8-point q-mesh, 4,096-point fine k- and q-mesh): 2.4 h on 60 vCPUs (Intel Xeon).", "Together these used 146 vCPU-hours."]}}